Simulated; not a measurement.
{"material": "amorphous SiO₂/largely crystalline HfO₂ with an oxide layer of 75% Ta and 25% Lu", "family": "dipole layers between amorphous silica and largely crystalline hafnia", "design": {"dopant": "Lu", "codopant": "Ta", "share": 75}, "added_cations_1e14_per_cm2": {"Lu": 1.81, "Ta": 5.44}, "method": "Learned potentials made this structure. NEP89 quenched the two films, and PET-MAD relaxed them, and then, with every mass set to 25 u, melted the middle of the stack at 5000 K, held it at 3200 K for 4.5 ps, cooled it to 1400 K in 9 ps and then to 100 K, and relaxed it. r²SCAN at 500 eV (PAW, Γ point, dipole correction) then relaxed it for up to 12 steps, towards 0.12 eV/Å. Atoms tagged 0 stayed where the potentials put them, and those tagged 2 moved as one body. The undoped stacks' and crystalline oxides' values were calculated beforehand in the DFT code, with the same PAW files. A threshold shift is the vacuum step of a blank, which is the same stack with a layer of HfO₂, less this stack's.", "check_against_measurements": "This method missed its check: for six elements, differences between mean shifts were 0.32 V off, where 0.25 was allowed and predicting no change gives 0.44. That supports a large change's direction, and not its size. The other quantities are unchecked. No measured shift was compared for Lu.", "limits": "There is no silicon channel, gate metal or fixed charge, and the layer was put at the interface by hand. The potentials have no explicit long-range electrostatics. PET-MAD's energies favour large dipoles more than r²SCAN's do, so it probably exaggerates differences between layers. The slab's free faces can set its gap. The melt's height is fixed by an assumed volume for each oxide, which the added thickness mostly repeats.", "note": "This is one small glass. Its step scatters from glass to glass by 0.6 to 1.2 V, depending on the layer, so only the mean of many is a prediction. A state's shares are as the DFT code divides it among the atoms, and another division would give other shares.", "zero_of_the_shifts": "The blank only adds HfO₂ to HfO₂, which should shift nothing, yet its vacuum step lies 0.26 ± 0.05 V from that of the stack with no layer, for an unknown cause. So the zero of these shifts is unsure by about that much, and those from the blank were mostly more negative than the measured ones.", "threshold_shift_of_all_cells_V": {"mean": 0.035, "standard_error": 0.078, "cells": 127, "mean_from_the_stack_with_no_layer": 0.296}, "r2SCAN": {"vacuum_step_hafnia_less_silica_eV": -1.461, "slab_gap_eV": 3.997, "highest_filled_state_shares": {"O": 0.9, "Si": 0.03, "Hf": 0.0, "Lu": 0.06, "Ta": 0.0}, "lowest_empty_state_shares": {"O": 0.35, "Si": 0.0, "Hf": 0.17, "Lu": 0.0, "Ta": 0.47}, "threshold_shift_V": -0.088, "largest_force_left_eV_per_angstrom": 0.099, "dopants": {"Lu": {"effective_coordination_number": 5.46, "oxygen_bond_angstrom": 2.227, "share_of_its_oxygens_on_Si": 0.33, "share_of_its_oxygens_on_Hf": 0.11}, "Ta": {"effective_coordination_number": 4.69, "oxygen_bond_angstrom": 1.918, "share_of_its_oxygens_on_Si": 0.08, "share_of_its_oxygens_on_Hf": 0.58}}, "Si_O_Si_bridges": 46, "oxygens_on_one_Si": 4, "O_O_bonds": 0}, "structure_from_the_learned_potentials": {"cell_angstrom": [10.5, 10.5, 30.0], "elements": "O O Si O O O O O O O Si O O O Si Si O O Si Si O O Si Si O O Si O Si Si O Si Si Si Si Si O Si Si O Si O Si O O O O O Si O O O O O O Si O O O O O O O Si O O Si O O O O O Hf O O Hf O O O O O Hf Hf Hf O Hf O O O O Hf O O O Hf O O Hf Hf O O O O O O O Hf O O O Hf Hf Hf O O O O O O O O Hf O O O Hf Hf Hf O Hf O Hf O O Hf O O O O Hf Hf Hf O O Lu O O O Ta Ta Ta O O O O O Ta O O O Ta Ta O O O O O O Lu O", "tags": "01011101001011010000100101111100011100000000010100001111011111011111100021121221221111222221221111221121121221112112212122112112122221121122122111111111111111111111111111", "positions_angstrom": [[8.918, 8.432, 8.596], [3.48, 10.086, 12.517], [9.775, 1.052, 7.363], [7.743, 10.109, 10.297], [9.856, 8.787, 11.014], [5.591, 0.733, 11.305], [4.837, 8.443, 8.194], [9.83, 6.834, 12.665], [6.283, 1.078, 8.81], [0.777, 1.049, 6.775], [6.711, 7.618, 12.28], [5.702, 6.305, 5.766], [1.348, 10.376, 10.804], [4.864, 6.519, 10.161], [7.134, 6.383, 6.638], [1.891, 9.991, 12.301], [3.78, 4.45, 5.511], [2.109, 9.531, 5.65], [1.842, 8.138, 6.492], [5.511, 2.351, 8.164], [7.434, 7.659, 13.721], [2.535, 3.349, 7.465], [4.111, 5.93, 6.162], [7.938, 3.833, 10.62], [6.579, 3.515, 7.942], [1.326, 8.536, 12.675], [0.599, 1.154, 10.137], [3.906, 4.835, 11.938], [10.196, 8.402, 12.559], [8.524, 8.71, 10.141], [4.159, 5.885, 7.786], [8.142, 3.76, 7.664], [2.794, 3.078, 9.034], [1.036, 2.08, 12.777], [2.42, 4.278, 11.626], [10.025, 5.252, 12.662], [8.94, 2.442, 7.063], [2.239, 0.499, 6.348], [9.228, 8.556, 7.006], [8.087, 7.658, 6.236], [5.133, 6.892, 8.629], [8.111, 5.044, 6.639], [3.501, 2.99, 6.2], [4.367, 2.756, 9.233], [4.866, 2.257, 6.69], [0.075, 2.016, 11.433], [2.849, 6.98, 5.843], [6.407, 4.408, 10.704], [3.508, 9.333, 8.524], [3.264, 0.193, 7.63], [6.653, 6.576, 8.18], [2.259, 8.384, 8.061], [7.6, 7.591, 10.902], [1.08, 4.99, 12.229], [2.412, 2.783, 12.264], [4.658, 9.919, 11.447], [0.204, 7.961, 6.548], [2.334, 4.291, 10.001], [7.721, 2.227, 10.796], [5.986, 6.188, 12.477], [5.592, 8.746, 12.016], [0.464, 2.896, 14.026], [8.663, 4.085, 9.175], [6.869, 0.94, 10.326], [3.829, 9.671, 10.062], [8.922, 4.5, 11.725], [5.266, 5.405, 11.28], [1.826, 1.867, 9.399], [9.562, 4.913, 14.217], [9.102, 10.183, 6.753], [2.8, 1.732, 5.418], [9.939, 0.973, 8.982], [10.242, 7.981, 24.156], [4.906, 8.231, 20.563], [6.739, 0.626, 19.013], [6.741, 2.734, 24.158], [1.113, 2.68, 16.722], [1.494, 4.027, 24.53], [3.241, 1.258, 22.768], [6.841, 5.688, 19.118], [10.24, 9.233, 22.572], [3.242, 2.732, 24.156], [3.077, 5.82, 16.613], [8.476, 4.275, 19.303], [1.485, 7.57, 17.223], [6.685, 1.947, 20.623], [8.492, 1.588, 24.582], [3.241, 6.509, 22.77], [6.743, 6.508, 22.77], [8.49, 9.277, 24.53], [8.492, 5.396, 23.057], [3.524, 6.024, 18.725], [10.242, 6.511, 22.766], [1.49, 1.586, 24.58], [8.458, 9.645, 19.228], [5.053, 0.518, 20.996], [1.47, 6.289, 20.97], [10.31, 1.681, 20.376], [3.242, 7.982, 24.157], [4.991, 1.586, 24.582], [2.462, 8.692, 19.583], [3.471, 0.846, 18.933], [10.241, 1.26, 22.77], [5.141, 4.93, 17.008], [10.047, 8.079, 18.667], [4.992, 6.836, 24.582], [5.054, 4.503, 19.08], [6.741, 9.232, 22.574], [10.241, 3.983, 22.576], [4.899, 3.005, 20.502], [6.7, 7.147, 20.498], [7.816, 1.704, 17.356], [6.743, 7.981, 24.157], [4.948, 5.712, 20.888], [6.801, 3.184, 18.826], [4.987, 4.027, 24.531], [8.488, 4.028, 24.532], [9.34, 2.487, 18.569], [6.742, 1.259, 22.77], [1.023, 5.303, 16.327], [8.494, 6.836, 24.582], [4.991, 0.146, 23.057], [8.55, 5.627, 20.968], [8.474, 0.405, 20.86], [3.241, 3.982, 22.572], [3.046, 1.942, 20.591], [5.062, 9.841, 19.307], [1.49, 0.146, 23.055], [1.531, 0.606, 21.049], [4.991, 5.396, 23.058], [4.991, 9.276, 24.53], [8.49, 0.147, 23.057], [6.741, 3.981, 22.574], [1.383, 2.888, 20.09], [3.294, 6.986, 20.482], [1.49, 9.277, 24.528], [8.516, 2.937, 20.832], [6.745, 8.571, 19.013], [3.242, 9.231, 22.573], [10.242, 2.732, 24.158], [10.08, 6.885, 20.558], [1.491, 5.397, 23.058], [1.49, 6.836, 24.582], [6.298, 4.319, 14.563], [7.687, 5.879, 15.036], [4.504, 9.242, 17.493], [8.952, 2.361, 15.813], [1.309, 0.603, 13.323], [10.299, 3.59, 15.649], [5.191, 8.462, 15.957], [10.276, 6.491, 17.195], [6.049, 9.752, 15.0], [3.77, 1.869, 15.788], [9.021, 4.894, 16.766], [8.51, 8.143, 20.707], [10.088, 5.592, 18.973], [5.057, 3.571, 15.671], [6.194, 2.235, 16.426], [8.379, 10.262, 17.179], [9.488, 9.362, 13.615], [2.718, 1.823, 17.249], [1.263, 9.228, 18.296], [9.277, 7.418, 15.968], [6.655, 7.41, 16.279], [3.353, 4.413, 15.279], [10.46, 10.477, 19.116], [3.794, 7.257, 15.482], [1.857, 10.486, 17.093], [8.166, 9.166, 15.177], [3.507, 3.3, 18.185]]}, "structure_after_r2SCAN": {"cell_angstrom": [10.5, 10.5, 30.0], "elements": "O O Si O O O O O O O Si O O O Si Si O O Si Si O O Si Si O O Si O Si Si O Si Si Si Si Si O Si Si O Si O Si O O O O O Si O O O O O O Si O O O O O O O Si O O Si O O O O O Hf O O Hf O O O O O Hf Hf Hf O Hf O O O O Hf O O O Hf O O Hf Hf O O O O O O O Hf O O O Hf Hf Hf O O O O O O O O Hf O O O Hf Hf Hf O Hf O Hf O O Hf O O O O Hf Hf Hf O O Lu O O O Ta Ta Ta O O O O O Ta O O O Ta Ta O O O O O O Lu O", "tags": "01011101001011010000100101111100011100000000010100001111011111011111100021121221221111222221221111221121121221112112212122112112122221121122122111111111111111111111111111", "positions_angstrom": [[8.918, 8.432, 8.596], [3.443, 10.137, 12.528], [9.775, 1.052, 7.363], [7.733, 10.124, 10.31], [9.844, 8.81, 10.993], [5.57, 0.738, 11.311], [4.837, 8.443, 8.194], [9.795, 6.898, 12.642], [6.283, 1.078, 8.81], [0.777, 1.049, 6.775], [6.652, 7.642, 12.183], [5.702, 6.305, 5.766], [1.313, 10.407, 10.836], [4.85, 6.52, 10.159], [7.134, 6.383, 6.638], [1.848, 10.055, 12.339], [3.78, 4.45, 5.511], [2.109, 9.531, 5.65], [1.842, 8.138, 6.492], [5.511, 2.351, 8.164], [7.379, 7.743, 13.607], [2.535, 3.349, 7.465], [4.111, 5.93, 6.162], [7.901, 3.843, 10.6], [6.579, 3.515, 7.942], [1.282, 8.602, 12.722], [0.592, 1.178, 10.132], [3.852, 4.874, 11.934], [10.16, 8.461, 12.55], [8.514, 8.73, 10.125], [4.159, 5.885, 7.786], [8.142, 3.76, 7.664], [2.794, 3.078, 9.034], [0.943, 2.142, 12.772], [2.357, 4.322, 11.626], [9.947, 5.316, 12.627], [8.94, 2.442, 7.063], [2.239, 0.499, 6.348], [9.228, 8.556, 7.006], [8.087, 7.658, 6.236], [5.133, 6.892, 8.629], [8.111, 5.044, 6.639], [3.501, 2.99, 6.2], [4.367, 2.756, 9.233], [4.866, 2.257, 6.69], [0.036, 2.057, 11.398], [2.849, 6.98, 5.843], [6.362, 4.399, 10.685], [3.508, 9.333, 8.524], [3.264, 0.193, 7.63], [6.653, 6.576, 8.18], [2.259, 8.384, 8.061], [7.565, 7.603, 10.835], [1.007, 5.047, 12.201], [2.333, 2.848, 12.303], [4.602, 9.951, 11.437], [0.204, 7.961, 6.548], [2.309, 4.29, 9.998], [7.695, 2.24, 10.8], [5.984, 6.19, 12.454], [5.492, 8.717, 11.928], [0.251, 2.966, 13.949], [8.663, 4.085, 9.175], [6.848, 0.947, 10.334], [3.778, 9.699, 10.058], [8.868, 4.556, 11.682], [5.23, 5.397, 11.274], [1.843, 1.856, 9.402], [9.359, 5.001, 14.148], [9.102, 10.183, 6.753], [2.8, 1.732, 5.418], [9.939, 0.973, 8.982], [9.913, 8.1, 23.972], [4.599, 8.336, 20.392], [6.426, 0.736, 18.853], [6.412, 2.852, 23.974], [0.789, 2.728, 16.632], [1.165, 4.146, 24.346], [2.912, 1.377, 22.585], [6.526, 5.806, 18.934], [9.911, 9.352, 22.388], [2.912, 2.851, 23.972], [2.796, 5.958, 16.404], [8.159, 4.399, 19.118], [1.197, 7.66, 17.06], [6.359, 2.077, 20.44], [8.163, 1.707, 24.399], [2.912, 6.628, 22.587], [6.414, 6.627, 22.586], [8.161, 9.396, 24.346], [8.163, 5.515, 22.874], [3.219, 6.139, 18.531], [9.913, 6.63, 22.583], [1.161, 1.705, 24.397], [8.141, 9.759, 19.057], [4.717, 0.641, 20.815], [1.157, 6.444, 20.79], [9.996, 1.79, 20.18], [2.913, 8.101, 23.974], [4.662, 1.705, 24.398], [2.249, 8.837, 19.347], [3.174, 0.977, 18.744], [9.912, 1.378, 22.586], [4.852, 5.073, 16.807], [9.762, 8.167, 18.507], [4.663, 6.955, 24.398], [4.743, 4.625, 18.869], [6.412, 9.351, 22.39], [9.912, 4.102, 22.392], [4.562, 3.127, 20.29], [6.388, 7.255, 20.315], [7.482, 1.816, 17.19], [6.414, 8.1, 23.973], [4.625, 5.821, 20.703], [6.487, 3.303, 18.648], [4.658, 4.146, 24.347], [8.159, 4.147, 24.348], [9.013, 2.579, 18.401], [6.413, 1.378, 22.586], [0.74, 5.36, 16.22], [8.165, 6.955, 24.399], [4.662, 0.265, 22.873], [8.211, 5.75, 20.792], [8.163, 0.524, 20.685], [2.912, 4.101, 22.388], [2.735, 2.033, 20.422], [4.739, 9.947, 19.131], [1.161, 0.265, 22.871], [1.208, 0.708, 20.866], [4.662, 5.515, 22.874], [4.662, 9.395, 24.347], [8.161, 0.266, 22.873], [6.412, 4.1, 22.39], [1.087, 2.982, 19.876], [2.991, 7.098, 20.286], [1.16, 9.396, 24.344], [8.189, 3.061, 20.652], [6.431, 8.685, 18.854], [2.913, 9.35, 22.389], [9.913, 2.851, 23.974], [9.756, 7.001, 20.399], [1.162, 5.516, 22.874], [1.161, 6.955, 24.398], [6.041, 4.341, 14.44], [7.399, 5.954, 14.905], [4.326, 9.49, 17.24], [8.613, 2.464, 15.643], [1.256, 0.679, 13.34], [10.01, 3.656, 15.551], [4.937, 8.629, 15.719], [10.0, 6.569, 17.073], [5.868, 9.844, 14.718], [3.415, 1.982, 15.526], [8.72, 4.972, 16.667], [8.195, 8.262, 20.535], [9.793, 5.69, 18.845], [4.731, 3.662, 15.505], [5.815, 2.316, 16.323], [8.069, 10.376, 17.022], [9.426, 9.443, 13.566], [2.44, 1.902, 17.042], [0.969, 9.328, 18.111], [8.984, 7.502, 15.87], [6.341, 7.52, 16.088], [3.074, 4.577, 15.052], [10.154, 10.571, 18.942], [3.509, 7.43, 15.315], [1.563, 10.561, 16.895], [7.979, 9.28, 15.028], [3.251, 3.414, 17.889]]}, "run_times": ["melt and quench of 2 cells with the learned potential PET-MAD, 64 runs (170 atoms): 3,289 to 6,056 s each on 4 vCPUs (AMD EPYC, Intel Xeon).", "r²SCAN relaxation, 127 runs (170 atoms): 133 to 1,243 s each on 16 vCPUs (AMD EPYC, Intel Xeon).", "HSE06 single point, 4 runs (170 atoms): 658 to 1,104 s each on 16 vCPUs (AMD EPYC, Intel Xeon)."]}